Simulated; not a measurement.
{"formula": "Ba3Ga2HfO8", "space_group": "P-3m1", "property": "band gap under pressure", "method": {"name": "r²SCAN, from cells of slightly less and more volume with the shape and atoms relaxed, at 0 K", "program": "dft", "known_error": "In our tests of r²SCAN on nine mostly stiff crystals without moments, the gap's dE/d ln V was on average 1.0 eV from the measured one and its dE/dP 7 meV per GPa, though a soft crystal's error per GPa can be many times that."}, "notes": ["The slopes leave out spin–orbit coupling, which can change them.", "The remaining notes are on the crystal's structure and ground state.", "The gap in r²SCAN is typically 20 to 30% too narrow, by our tests."], "values": {"gap_slope_with_pressure_meV_per_GPa": 59.1, "gap_slope_with_log_volume_eV": -6.31, "least_direct_gap_slope_with_log_volume_eV": -5.86, "hydrostatic_bulk_modulus_GPa": 107}, "structure": {"cell": {"a": 5.815, "c": 7.457}, "sites": [["Ba", "1a", 0, 0, 0], ["Ba", "2d", "1/3", "2/3", 0.3344], ["Ga", "2d", "1/3", "2/3", 0.7756], ["Hf", "1b", 0, 0, 0.5], ["O", "2d", "1/3", "2/3", 0.0127], ["O", "6i", 0.1654, 0.8346, 0.667]], "relaxed_in": "r²SCAN", "starting_structure": "a calculated one from the Alexandria database"}, "ground_state": {"method": "r²SCAN", "program": "dft", "energy_above_hull_meV_per_atom": 47, "band_gap_eV": 4.52, "band_gap_with_spin_orbit_eV": 4.52, "magnetic_order": "none"}, "notes_on_the_results": {"notes": ["With 2% less and more volume (steps of 0.02 in ln V), and the shape and atoms relaxed, the pressure changes by +2.23 and −2.05 GPa, which is a bulk modulus of 107 GPa. Each 1% of volume changes a by 0.35% and c by 0.30%.", "The r²SCAN gap changes by +124 meV when squeezed and by −128 meV when stretched, so dE/d ln V is −6.31 eV and dE/dP is 59.1 meV per GPa.", "The least direct gap changes by +115 meV when squeezed and by −119 meV when stretched, so its dE/d ln V is −5.86 eV and its dE/dP is 54.8 meV per GPa."]}, "run_times": {"this_property": ["r²SCAN relaxation in a fixed cell, 5 runs (14 atoms, 240 k-points): from 10 s (2 steps) to 16 s (6 steps) on 16 vCPUs (AMD EPYC), summing to 58 s.", "r²SCAN single point with band energies, 3 runs (14 atoms, 48 k-points, bands at 36 k-points): 12 to 14 s each on 4 vCPUs (AMD EPYC), summing to 39 s.", "Together these used 18 vCPU-minutes."]}}